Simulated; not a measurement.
{"material": "amorphous SiO₂/largely crystalline HfO₂ with an oxide layer of 50% B and 50% La", "family": "dipole layers between amorphous silica and largely crystalline hafnia", "design": {"dopant": "B", "codopant": "La", "share": 50}, "added_cations_1e14_per_cm2": {"B": 3.63, "La": 3.63}, "method": "Learned potentials made this structure. NEP89 quenched the two films, and PET-MAD relaxed them, and then, with every mass set to 25 u, melted the middle of the stack at 5000 K, held it at 3200 K for 4.5 ps, cooled it to 1400 K in 9 ps and then to 100 K, and relaxed it. r²SCAN at 500 eV (PAW, Γ point, dipole correction) then relaxed it for up to 12 steps, towards 0.12 eV/Å. Atoms tagged 0 stayed where the potentials put them, and those tagged 2 moved as one body. The undoped stacks' and crystalline oxides' values were calculated beforehand in the DFT code, with the same PAW files. A threshold shift is the vacuum step of a blank, which is the same stack with a layer of HfO₂, less this stack's.", "check_against_measurements": "This method missed its check: for six elements, differences between mean shifts were 0.32 V off, where 0.25 was allowed and predicting no change gives 0.44. That supports a large change's direction, and not its size. The other quantities are unchecked.", "limits": "There is no silicon channel, gate metal or fixed charge, and the layer was put at the interface by hand. The potentials have no explicit long-range electrostatics. PET-MAD's energies favour large dipoles more than r²SCAN's do, so it probably exaggerates differences between layers. The slab's free faces can set its gap. The melt's height is fixed by an assumed volume for each oxide, which the added thickness mostly repeats.", "note": "This is one small glass. Its step scatters from glass to glass by 0.6 to 1.2 V, depending on the layer, so only the mean of many is a prediction. A state's shares are as the DFT code divides it among the atoms, and another division would give other shares.", "zero_of_the_shifts": "The blank only adds HfO₂ to HfO₂, which should shift nothing, yet its vacuum step lies 0.26 ± 0.05 V from that of the stack with no layer, for an unknown cause. So the zero of these shifts is unsure by about that much, and those from the blank were mostly more negative than the measured ones.", "threshold_shift_of_all_cells_V": {"mean": -0.439, "standard_error": 0.071, "cells": 127, "mean_from_the_stack_with_no_layer": -0.179}, "r2SCAN": {"vacuum_step_hafnia_less_silica_eV": -0.051, "slab_gap_eV": 3.423, "highest_filled_state_shares": {"O": 0.95, "Si": 0.01, "Hf": 0.04, "La": 0.0, "B": 0.0}, "lowest_empty_state_shares": {"O": 0.59, "Si": 0.4, "Hf": 0.0, "La": 0.01, "B": 0.01}, "threshold_shift_V": -1.004, "largest_force_left_eV_per_angstrom": 0.096, "dopants": {"B": {"effective_coordination_number": 2.94, "oxygen_bond_angstrom": 1.371, "share_of_its_oxygens_on_Si": 0.33, "share_of_its_oxygens_on_Hf": 0.42}, "La": {"effective_coordination_number": 4.92, "oxygen_bond_angstrom": 2.434, "share_of_its_oxygens_on_Si": 0.25, "share_of_its_oxygens_on_Hf": 0.62}}, "Si_O_Si_bridges": 41, "oxygens_on_one_Si": 13, "O_O_bonds": 0}, "structure_from_the_learned_potentials": {"cell_angstrom": [10.5, 10.5, 29.0], "elements": "O Si O O O Si Si Si Si O O Si O O Si O O Si O O O Si O O O O O Si Si Si O O O O O Si O Si O Si O O O Si Si O O O Si Si O O Si O Si O O O O O O Si O O Si O O O O O O Si Hf O O Hf O Hf O Hf O O Hf O Hf O O O O O Hf Hf Hf O O Hf O O O Hf O Hf O Hf O O O O Hf Hf Hf Hf O Hf O O O Hf O O O O O Hf O Hf O O O O Hf O O O O Hf O O O O O Hf O O O O O O La B O B O La La La O O O B O O O B", "tags": "00010110100001111010110111100011010001011100000110011110100001100101011122221121112222111111222122112222111122111222211221212211111221112122221111111111111111111111", "positions_angstrom": [[9.705, 2.914, 5.216], [5.353, 4.503, 6.627], [2.316, 9.972, 5.741], [3.731, 3.605, 11.42], [0.91, 6.389, 7.557], [10.077, 3.304, 11.272], [9.956, 1.732, 16.725], [0.956, 6.766, 5.958], [1.277, 6.943, 11.486], [6.154, 0.969, 7.823], [7.594, 1.298, 5.654], [10.492, 2.656, 8.367], [0.578, 3.699, 7.271], [5.676, 9.37, 12.527], [4.876, 2.607, 10.84], [1.577, 7.288, 9.935], [1.607, 10.188, 10.548], [9.18, 1.547, 5.993], [5.473, 10.101, 9.965], [6.654, 5.392, 6.248], [5.33, 6.15, 14.517], [1.19, 9.804, 12.11], [1.204, 1.643, 8.744], [1.916, 0.098, 13.286], [9.577, 1.884, 11.773], [9.105, 8.808, 14.972], [1.173, 3.463, 11.547], [7.882, 5.614, 7.253], [3.874, 9.891, 6.278], [2.011, 6.292, 8.742], [10.271, 6.391, 11.536], [6.375, 6.212, 9.899], [5.508, 2.968, 6.11], [2.358, 5.756, 11.892], [10.183, 0.298, 5.643], [0.75, 9.684, 6.206], [4.953, 0.424, 5.575], [7.492, 7.302, 9.476], [9.308, 1.839, 7.591], [5.985, 4.925, 15.433], [9.716, 0.196, 9.737], [4.317, 1.901, 9.489], [0.666, 5.363, 5.134], [6.073, 1.426, 6.257], [3.725, 6.947, 6.44], [9.153, 5.271, 6.409], [5.13, 4.514, 8.248], [2.234, 4.824, 9.443], [2.379, 4.372, 10.997], [10.303, 4.247, 5.95], [4.221, 5.457, 5.982], [9.905, 3.427, 9.665], [0.755, 0.114, 9.199], [8.088, 8.241, 10.503], [6.313, 4.666, 9.335], [3.804, 10.355, 7.842], [7.609, 0.274, 11.404], [2.442, 7.147, 5.504], [4.506, 8.368, 6.203], [0.769, 9.697, 7.84], [0.193, 8.203, 5.741], [6.017, 10.481, 11.477], [3.901, 8.542, 17.809], [7.91, 7.113, 7.904], [4.909, 0.551, 8.792], [1.52, 8.231, 12.398], [7.689, 4.542, 8.474], [6.147, 3.589, 10.5], [3.37, 6.848, 8.036], [5.35, 1.459, 11.851], [9.257, 4.373, 12.185], [9.178, 0.395, 11.26], [0.889, 6.6, 23.427], [0.881, 2.598, 21.859], [0.889, 5.123, 22.043], [4.387, 1.346, 23.439], [1.096, 8.838, 17.852], [2.41, 10.445, 17.711], [2.639, 5.449, 23.859], [0.821, 2.287, 19.697], [0.796, 1.294, 17.644], [2.936, 5.569, 16.652], [6.137, 4.009, 22.333], [6.139, 0.198, 23.866], [0.886, 1.343, 23.439], [7.885, 10.376, 22.045], [8.726, 2.16, 17.694], [4.024, 6.056, 19.334], [5.953, 9.402, 20.174], [5.495, 8.885, 15.501], [9.52, 4.724, 15.018], [4.284, 2.186, 19.565], [7.888, 6.599, 23.43], [4.384, 7.847, 21.852], [0.887, 10.378, 22.038], [9.81, 5.141, 18.488], [2.636, 2.64, 23.814], [7.882, 2.599, 21.854], [2.492, 1.073, 19.577], [4.384, 7.429, 16.107], [6.14, 7.889, 23.807], [7.887, 1.348, 23.438], [4.388, 10.374, 22.05], [2.637, 4.007, 22.338], [9.681, 3.914, 20.201], [4.209, 0.948, 17.738], [2.662, 3.576, 20.179], [6.359, 6.953, 19.474], [6.137, 9.261, 22.335], [9.636, 9.264, 22.324], [8.09, 2.568, 19.601], [2.612, 4.848, 18.45], [7.534, 0.081, 14.814], [4.388, 6.594, 23.434], [2.631, 7.892, 23.804], [9.63, 2.643, 23.815], [7.883, 7.849, 21.844], [0.757, 8.031, 19.633], [2.616, 8.816, 20.178], [9.638, 5.454, 23.857], [4.387, 5.123, 22.044], [9.615, 1.387, 20.037], [9.638, 7.894, 23.794], [4.392, 7.952, 19.654], [4.384, 2.595, 21.854], [2.636, 9.26, 22.33], [6.096, 3.642, 20.217], [9.819, 5.842, 16.59], [1.168, 6.147, 19.141], [5.056, 3.616, 15.286], [7.943, 8.222, 19.707], [9.639, 0.199, 23.855], [6.138, 5.448, 23.858], [9.678, 9.134, 20.275], [7.527, 4.569, 15.227], [5.92, 5.088, 18.787], [2.633, 0.197, 23.858], [0.763, 5.522, 14.369], [7.887, 5.126, 22.042], [0.89, 7.848, 21.841], [6.134, 2.64, 23.808], [9.636, 4.011, 22.338], [8.814, 6.267, 13.48], [3.612, 1.166, 14.544], [7.481, 9.801, 18.506], [5.768, 5.791, 16.868], [7.843, 4.496, 18.506], [9.306, 7.014, 19.022], [2.94, 4.954, 14.452], [9.431, 5.75, 12.421], [10.065, 9.924, 12.216], [8.745, 10.124, 15.227], [2.175, 10.148, 15.669], [0.704, 7.823, 15.562], [7.029, 8.204, 13.891], [5.512, 1.094, 15.669], [10.197, 2.96, 15.666], [2.868, 7.408, 14.88], [0.863, 3.781, 18.216], [6.568, 10.376, 19.312], [4.403, 3.666, 18.245], [9.681, 0.369, 15.899], [6.318, 1.204, 19.491], [2.591, 0.303, 14.509]]}, "structure_after_r2SCAN": {"cell_angstrom": [10.5, 10.5, 29.0], "elements": "O Si O O O Si Si Si Si O O Si O O Si O O Si O O O Si O O O O O Si Si Si O O O O O Si O Si O Si O O O Si Si O O O Si Si O O Si O Si O O O O O O Si O O Si O O O O O O Si Hf O O Hf O Hf O Hf O O Hf O Hf O O O O O Hf Hf Hf O O Hf O O O Hf O Hf O Hf O O O O Hf Hf Hf Hf O Hf O O O Hf O O O O O Hf O Hf O O O O Hf O O O O Hf O O O O O Hf O O O O O O La B O B O La La La O O O B O O O B", "tags": "00010110100001111010110111100011010001011100000110011110100001100101011122221121112222111111222122112222111122111222211221212211111221112122221111111111111111111111", "positions_angstrom": [[9.705, 2.914, 5.216], [5.353, 4.503, 6.627], [2.316, 9.972, 5.741], [3.77, 3.626, 11.382], [0.91, 6.389, 7.557], [10.134, 3.218, 11.272], [9.942, 1.603, 16.551], [0.956, 6.766, 5.958], [1.26, 6.88, 11.448], [6.154, 0.969, 7.823], [7.594, 1.298, 5.654], [10.492, 2.656, 8.367], [0.578, 3.699, 7.271], [5.68, 9.344, 12.48], [4.892, 2.594, 10.826], [1.601, 7.298, 9.921], [1.548, 10.153, 10.546], [9.18, 1.547, 5.993], [5.44, 10.078, 9.946], [6.654, 5.392, 6.248], [5.283, 6.008, 14.307], [1.078, 9.731, 12.086], [1.204, 1.643, 8.744], [1.728, 0.043, 13.277], [9.668, 1.782, 11.749], [9.067, 8.668, 14.871], [1.237, 3.389, 11.489], [7.882, 5.614, 7.253], [3.874, 9.891, 6.278], [2.011, 6.292, 8.742], [10.289, 6.231, 11.37], [6.392, 6.196, 9.91], [5.508, 2.968, 6.11], [2.378, 5.728, 11.833], [10.183, 0.298, 5.643], [0.75, 9.684, 6.206], [4.953, 0.424, 5.575], [7.476, 7.314, 9.472], [9.308, 1.839, 7.591], [5.97, 4.794, 15.218], [9.678, 0.189, 9.669], [4.321, 1.91, 9.467], [0.666, 5.363, 5.134], [6.073, 1.426, 6.257], [3.725, 6.947, 6.44], [9.153, 5.271, 6.409], [5.13, 4.514, 8.248], [2.233, 4.805, 9.396], [2.401, 4.349, 10.945], [10.303, 4.247, 5.95], [4.221, 5.457, 5.982], [9.905, 3.41, 9.672], [0.734, 0.11, 9.196], [8.05, 8.272, 10.491], [6.318, 4.654, 9.337], [3.804, 10.355, 7.842], [7.564, 0.35, 11.302], [2.442, 7.147, 5.504], [4.506, 8.368, 6.203], [0.769, 9.697, 7.84], [0.193, 8.203, 5.741], [5.998, 10.469, 11.45], [3.825, 8.405, 17.621], [7.91, 7.113, 7.904], [4.909, 0.551, 8.792], [1.406, 8.158, 12.384], [7.689, 4.542, 8.474], [6.176, 3.558, 10.483], [3.37, 6.848, 8.036], [5.315, 1.435, 11.836], [9.329, 4.259, 12.231], [9.135, 0.346, 11.196], [0.788, 6.494, 23.214], [0.78, 2.492, 21.645], [0.788, 5.017, 21.83], [4.286, 1.24, 23.226], [1.009, 8.684, 17.665], [2.367, 10.276, 17.648], [2.538, 5.344, 23.646], [0.736, 2.183, 19.499], [0.748, 1.161, 17.5], [2.894, 5.476, 16.472], [6.035, 3.903, 22.12], [6.038, 0.092, 23.652], [0.784, 1.237, 23.225], [7.784, 10.271, 21.831], [8.698, 2.065, 17.488], [3.934, 5.942, 19.14], [5.86, 9.302, 19.958], [5.48, 8.745, 15.379], [9.52, 4.555, 14.799], [4.221, 2.087, 19.382], [7.786, 6.493, 23.216], [4.282, 7.741, 21.638], [0.786, 10.272, 21.824], [9.722, 5.016, 18.28], [2.535, 2.534, 23.6], [7.781, 2.494, 21.64], [2.425, 0.975, 19.433], [4.345, 7.285, 15.938], [6.038, 7.783, 23.593], [7.785, 1.242, 23.224], [4.287, 10.268, 21.837], [2.536, 3.902, 22.124], [9.605, 3.795, 19.988], [4.171, 0.779, 17.616], [2.572, 3.482, 19.976], [6.266, 6.833, 19.278], [6.036, 9.155, 22.121], [9.535, 9.158, 22.11], [8.013, 2.443, 19.394], [2.522, 4.734, 18.269], [7.527, -0.044, 14.666], [4.286, 6.488, 23.221], [2.53, 7.786, 23.591], [9.528, 2.538, 23.602], [7.782, 7.743, 21.631], [0.645, 7.892, 19.439], [2.515, 8.725, 19.939], [9.537, 5.348, 23.644], [4.285, 5.017, 21.83], [9.528, 1.273, 19.844], [9.536, 7.789, 23.581], [4.312, 7.824, 19.467], [4.282, 2.49, 21.641], [2.534, 9.154, 22.116], [5.98, 3.525, 20.012], [9.804, 5.672, 16.375], [1.064, 6.014, 18.954], [5.046, 3.484, 15.087], [7.85, 8.104, 19.478], [9.537, 0.094, 23.642], [6.036, 5.342, 23.644], [9.568, 9.011, 20.059], [7.516, 4.488, 14.969], [5.832, 4.969, 18.587], [2.531, 0.092, 23.645], [0.739, 5.37, 14.134], [7.785, 5.021, 21.828], [0.788, 7.743, 21.627], [6.033, 2.534, 23.595], [9.534, 3.905, 22.125], [8.818, 6.267, 13.311], [3.534, 1.087, 14.384], [7.361, 9.68, 18.26], [5.746, 5.651, 16.655], [7.751, 4.369, 18.321], [9.21, 6.895, 18.793], [2.942, 4.767, 14.318], [9.471, 5.668, 12.334], [9.948, 9.794, 12.119], [8.732, 9.993, 15.092], [2.184, 10.044, 15.597], [0.693, 7.673, 15.424], [7.037, 8.074, 13.776], [5.442, 0.844, 15.524], [10.2, 2.81, 15.465], [2.853, 7.298, 14.705], [0.789, 3.661, 17.997], [6.472, 10.263, 19.089], [4.31, 3.548, 18.041], [9.681, 0.243, 15.723], [6.257, 1.094, 19.29], [2.51, 0.229, 14.44]]}, "run_times": ["melt and quench of 2 cells with the learned potential PET-MAD, 64 runs (164 atoms): 2,577 to 6,967 s each on 4 vCPUs (AMD EPYC, Intel Xeon).", "r²SCAN relaxation, 128 runs (164 atoms): 108 to 1,309 s each on 16 vCPUs (AMD EPYC, Intel Xeon).", "HSE06 single point, 4 runs (164 atoms): 462 to 639 s each on 16 vCPUs (AMD EPYC)."]}